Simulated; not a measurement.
{"formula": "SnO", "space_group": "P4/nmm", "property": "dilute substitutional solute", "of": {"solute": "Ta", "on_the_site_of": "Sn"}, "method": {"name": "r²SCAN+rVV10 supercell, relaxed in a fixed cell and corrected for its strain", "program": "dft", "known_error": "In pure non-magnetic metals, plain r²SCAN missed 22 measured heats of solution by 0.13 eV on average and up to 0.5, 32 changes of volume by 0.6 Å³ and up to 3.8, with transition metals' the worst, and 18 bindings with a vacancy by 0.07 eV and up to 0.2, and all three heats at saturation were 0.3 to 0.7 eV too high; no compound was checked."}, "notes": ["One atom of Ta took the place of one of Sn in a supercell of 64 atoms that repeats every 10.7 Å, and the atoms were relaxed in the fixed cell.", "No site between the atoms was calculated. Each relaxation kept its starting symmetry, so a lower form with less would have been missed. Zero-point motion and the entropy of vibrations are left out.", "The values leave out spin–orbit coupling."], "caution": "Some of these results are doubtful; see the notes after them.", "structure": {"origin_choice": 2, "cell": {"a": 3.794, "c": 4.767}, "sites": [["Sn", "2c", 0.25, 0.25, 0.2403], ["O", "2a", 0.75, 0.25, 0]], "relaxed_in": "r²SCAN+rVV10", "starting_structure": "a measured one from the Crystallography Open Database"}, "values": {"replaces": "Sn", "heat_of_solution_from_its_element_eV": 0.16, "chemical_potential_of_the_replaced_atom_for_that_heat_from_its_element_eV": 0.0, "heat_of_solution_at_saturation_eV": 3.93, "change_of_volume_Å3_per_solute_atom": -6.0, "strongest_binding_with_a_neighbouring_vacancy_eV": 1.74, "that_vacancy_is_of": "Sn"}, "ground_state": {"method": "r²SCAN+rVV10", "program": "dft", "energy_above_hull_meV_per_atom": 39, "magnetic_order": "none"}, "notes_on_the_results": {"notes": ["Its heat of solution on Sn is 0.16 eV, counted from bcc Ta (space group Im-3m). That is for the growth of the host that favours the solute most, with a chemical potential, counted from the element at 0 K, of 0.00 eV for Sn, in equilibrium with solid SnO₂ from the Materials Project. At saturation the heat on Sn is 3.93 eV, with chemical potentials, counted from the elements at 0 K, of −3.77 eV for Ta and 0.00 eV for Sn, in equilibrium with elemental Sn and solid SnTa₂O₆ from the Materials Project. The higher that is, the less dissolves there. The other elements' sites weren't calculated, and may be cheaper. The host lies 39 meV per atom above its competing phases, which set the chemical potentials. Its own atoms' are on average that much higher, and one element's may be several times that, which would shift the heats.", "Relaxing moves the nearest atoms: 4 O by 0.08 Å inwards on average. By the cell's stress and the host's bulk modulus, each atom of Ta would shrink the crystal by 6.0 Å³, or 35% of a mean atom's volume. The Ta has next to no moment.", "Its binding energy with a vacancy of Sn at 3.53 Å is 1.74 eV, so they attract. There the Ta, which is on Sn, moves 0.34 Å towards the empty site. With other neighbours it is 1.45 eV for Sn at 3.79 Å, 0.89 eV for Sn at 3.65 Å and −0.90 eV for O at 2.22 Å. Each is counted from the solute and the vacancy in cells of their own, with every cell corrected for its strain. A lone vacancy takes 1.37 eV on O and 1.63 eV on Sn, in the growth for which the heat of solution is given.", "Only the neutral solute was calculated. The host's bands only touch or overlap slightly, so the real crystal may have a gap, and a charged solute may then cost less.", "The remaining notes are on the crystal's structure and ground state.", "Only estimates put some other structures of this formula higher, so one may still be lower. They rest partly on a stored DFT result in the DFT code's r²SCAN+rVV10, and partly on structures that a learned potential relaxed, and DFT didn't.", "The ground state's bands, in r²SCAN+rVV10, touch or overlap only slightly, and that functional can close a real gap."]}, "run_times": {"this_property": ["Choice of a supercell: 3 s on 16 vCPUs (AMD EPYC).", "r²SCAN+rVV10 single point, 3 runs (4 atoms, 576 k-points): 5 s each on 4 vCPUs, summing to 15 s.", "r²SCAN+rVV10 single point, 14 runs: from 34 s (63 atoms, 16 k-points, spin-polarised) to 2.5 min (63 atoms, 36 k-points, spin-polarised) on 16 vCPUs (AMD EPYC), summing to 18 min.", "r²SCAN+rVV10 relaxation in a fixed cell, 18 runs (16 k-points): from 28 s (64 atoms, 4 steps) to 3.4 min (63 atoms, spin-polarised, 5 steps) on 16 vCPUs (AMD EPYC), summing to 23 min.", "Together these used 11 vCPU-hours.", "Its runs, timed or not, include those on the perfect crystal, but not any shared ones behind its elements' energies and its competing phases."]}}